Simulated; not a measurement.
{"formula": "Hf6InGa", "space_group": "P4/mmm", "property": "plasma frequency and Fermi velocity", "method": {"name": "r²SCAN", "program": "The DFT code and BoltzTraP2 26.3.1", "known_error": "In our tests on 28 metals, its plasma frequencies missed the measured ones by 13% in the median and were mostly too high, most of all in the magnets Fe and FeSn, at 1.7 and 2.6 times the measured."}, "notes": ["BoltzTraP2 interpolated the bands from 2024 irreducible k-points. The sums over the Fermi surface are at 300 K, without spin–orbit coupling. The plasma frequency is Drude's, unscreened. All electrons are taken to have one mean free path λ, which isn't calculated. Correlations that make electrons heavier are left out."], "values": {"plasma_frequency_eV": 3.42, "rms_fermi_velocity_1e5_m_per_s": 3.65, "resistivity_times_mean_free_path_1e-16_ohm_m2": 15.9, "lowest_plasma_frequency_eV": 3.31, "highest_plasma_frequency_eV": 3.48, "resistivity_times_mean_free_path_along_best_axis_1e-16_ohm_m2": 15.3, "resistivity_times_mean_free_path_along_worst_axis_1e-16_ohm_m2": 17.1}, "structure": {"cell": {"a": 4.356, "c": 8.703}, "sites": [["Hf", "1a", 0, 0, 0], ["Hf", "1b", 0, 0, 0.5], ["Hf", "4i", 0, 0.5, 0.2576], ["In", "1c", 0.5, 0.5, 0], ["Ga", "1d", 0.5, 0.5, 0.5]], "relaxed_in": "r²SCAN", "starting_structure": "a calculated one from the Alexandria database"}, "ground_state": {"method": "r²SCAN", "program": "dft", "energy_above_hull_meV_per_atom": 51, "magnetic_order": "none"}, "notes_on_the_results": {"notes": ["The plasma frequency is 3.48 eV in the ab plane and 3.31 along c, with a root mean square of 3.42. On their own k-mesh, these sums have 0.69 states per eV and atom at the Fermi level.", "The resistivity times λ is 15.3 × 10⁻¹⁶ Ω m² in the ab plane and 17.1 along c, with a harmonic mean of 15.9."]}, "run_times": {"this_property": ["r²SCAN single point with band energies, 2 runs (8 atoms, 294 k-points): 13 s (bands at 56 k-points) and 20 s (bands at 126 k-points) on 4 vCPUs (AMD EPYC).", "r²SCAN single point with band energies, 7 runs (8 atoms, 294 k-points): from 10 s (bands at 312 k-points) to 45 s (bands at 2,024 k-points) on 16 vCPUs (AMD EPYC), summing to 2.3 min.", "BoltzTraP2, band interpolation and Boltzmann transport, 5 runs (8 atoms): from 3 s (7 bands, 56 irreducible k-points) to 33 s (8 bands, 2,024 irreducible k-points) on 4 vCPUs (AMD EPYC), summing to 55 s.", "Together these used 43 vCPU-minutes."]}}